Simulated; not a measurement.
{"molecule": "LaI2", "what": "How lanthanum diiodide ionises, takes up an electron and breaks into ions, in the gas", "formula": "I2La", "about": "Each species is calculated as one molecule in vacuum, in its lowest form found. Molecules are chosen to fill series, and some have never been made.", "series": ["The ions of MI2, in the gas", "The ions of LaX2, in the gas", "The ions of LaIₙ, in the gas", "Ions by the loss of I from MI2, in the gas", "Ions by the loss of X from LaX2, in the gas", "Ions by the loss of I from LaIₙ, in the gas"], "method": {"program": "PySCF 2.15.1, with density fitting. Our own code converges most of its orbitals, by direct minimisation, moves the atoms, and does some of its sums in a faster order.", "structures": "Relaxed in ωB97X-D3(BJ) and def2-TZVP (def2-SVP on C and H past 12 atoms), with core potentials beyond Kr, and with diffuse s and p functions for an anion. Differences of its forces gave the harmonic vibrations. Hirshfeld's charges and spins rest on spherical, spin-restricted Hartree–Fock atoms in their ground configurations, with fractional fillings.", "search": "A neutral's shapes, conformers and spins were searched with the learned potential OrbMol-v2, and then with DFT. Each ion was relaxed in its likely spins, first in def2-SVP, from the neutral's structure, from forms that the potential proposed and, with up to 8 atoms, from stretched and bent ones. It's the lowest form that any start reached, even if its bonds changed. Other isomers weren't searched for, and may lie lower.", "energies": "Differences of single points on those structures, with all electrons and scalar relativity (X2C), in x2c-TZVPPall with diffuse s, p and d functions (on H, x2c-TZVPall with a diffuse s). Each electronic state is the lowest found in ωB97X-D3(BJ), and the other methods start from it. Open shells are unrestricted, and so is a singlet where that was found to lower it. The main method is ωB97M-V, whose VV10 term is added after convergence, and B2GP-PLYP is a double hybrid. Each species has the spin that is lowest in ωB97M-V, unless all three other functionals put another lower. PBE0, and r²SCAN more so, tend to spread a hole or an extra electron too widely, which makes such ions too stable. An anion counts only if it holds its electron, in ωB97M-V and at its own structure, since the energy of one that doesn't depends on the basis.", "CCSD(T)": "On BHandHLYP's determinant of the same state, in x2c-QZVPPall with diffuse s to f functions (on H, x2c-TZVPPall with diffuse s and p). The empty orbitals are cut to the natural ones with fillings over about 10⁻⁴, and MP2 adds the rest. The valence is correlated, with the outer core of groups 1 to 12 and the filled d shell of groups 13 and 14. It isn't extrapolated to a complete basis.", "shared_terms": "Every method's value includes the same spin–orbit shift, from two-component X2C with Boettger's screening, in a split-valence basis, with 30% exact and 70% non-collinear Slater exchange, whose spin part is scaled where a transition metal's spin would otherwise change. In tests that scaling itself lowered a state by up to 0.14 eV (2% of an ionisation energy), and which states had it isn't recorded. The shift can also miss much of a degenerate level's lowering, which matters most in small radicals of heavy metals. Adiabatic values and thresholds are for 0 K, with the same unscaled zero-point energies. Vertical ones have none. An affinity is positive where the anion lies below the neutral.", "neutrals_whose_search_was_refined_in_PBE0-D3(BJ)_in_dft": ["LaI2", "LaI"]}, "checks_against_measurements": ["On 24 measured vertical ionisation energies of transition metals' compounds (d⁰ and d¹⁰ halides and oxides, metallocenes and two carbonyls), ωB97M-V is off by a mean of 0.22 eV (2.3%), which passes the limit of 5% that was set beforehand, as do its trends. Its mean signed error is -0.7%, and its largest is 0.64 eV. Its differences between related molecules are 32% off, and 27 of the 30 that are clearly not zero have the right sign. The other methods' mean errors are PBE0-D3(BJ) 3.5% on 24, r²SCAN-D4 4.2% on 24, B2GP-PLYP-D3(BJ) 4.2% on 24, CCSD(T) 1.6% on 16.", "On 23 measured adiabatic ionisation energies of transition metals' compounds (small oxides, carbonyls, Cp compounds and three monofluorides), ωB97M-V is off by a mean of 0.22 eV (2.9%), which passes the limit of 5% that was set beforehand, as do its trends. It had no case like this one, so this counts as unchecked.", "On 36 measured adiabatic electron affinities of transition metals' compounds (mostly oxides and carbonyls, with only two halides), ωB97M-V is off by a mean of 0.20 eV (9.8%), which passes the limit of 12% that was set beforehand, as do its trends. It had no case like this one, so this counts as unchecked.", "On 14 measured vertical detachment energies (two thirds of them of metal halides' closed-shell anions), ωB97M-V is off by a mean of 0.13 eV (2.7%), but that is too few to judge. It gave no value for 1 more. Its mean signed error is -2.0%, and its largest is 0.22 eV. Its differences between related molecules are 17% off, and 5 of the 5 that are clearly not zero have the right sign. The other methods' mean errors are PBE0-D3(BJ) 11.1% on 14, r²SCAN-D4 15.0% on 14, B2GP-PLYP-D3(BJ) 5.4% on 14, CCSD(T) 1.2% on 14.", "On 16 measured thresholds of dissociative ionisation (of halomethanes, three hydrides and three carbonyls), ωB97M-V is off by a mean of 0.25 eV (2.1%), which passes the limit of 3% that was set beforehand, as do its trends. It had no case like this one, so this counts as unchecked.", "Vertical affinities and the other thresholds have no check of their own."], "check_of_the_search": "120 of these molecules, of up to 25 atoms, were drawn at random and calculated again from other starts, with twice the search. Of 63 main-group ones, 59 kept their ionisation energies and adiabatic affinity within 0.05 eV (about 0.5% of an ionisation energy), and in 1 a value changed by over 0.2 eV or only one search found the ion. Of 57 with a transition metal, 54 kept their ionisation energies and adiabatic affinity within 0.05 eV (about 0.5% of an ionisation energy), and in none a value changed by over 0.2 eV or only one search found the ion.", "check_in_a_second_code": "Psi4 1.11 repeated ωB97M-V's single points for 56 small molecules drawn at random, from its own first guess and with no search for the electronic state. Of 99 adiabatic ionisation energies and affinities, 88 agree within 0.02 eV (about 0.2% of an ionisation energy, or 1% of an affinity), and 9 differ by over 0.1 eV. In 8 of those Psi4's total energies are the higher, as they would be if it stopped in a higher state. The median difference is 0.3 meV. ", "doubts": ["ωB97X-D3(BJ)'s bonds from iodine to heavy atoms are often 1 to 2% shorter than PBE0-D3(BJ)'s, and probably too short and stiff. We estimate that this lowers every method's vertical affinity and detachment energy by about 0.05 eV for each iodine, and by up to 0.3 eV (10 to 17%) in SnI4.", "Some of these results are doubtful; see the notes after them."], "ionisation": {"vertical_ionisation_energy": {"eV": {"ωB97M-V": 5.86, "PBE0-D3(BJ)": 5.9, "r²SCAN-D4": 5.89, "B2GP-PLYP-D3(BJ)": 5.87, "CCSD(T)": 5.88}, "agreement": "They agree on its sign, and span 0.04 eV (1% of ωB97M-V's).", "of_which_eV": {"spin–orbit": -0.01}}, "adiabatic_ionisation_energy": {"eV": {"ωB97M-V": 5.9, "PBE0-D3(BJ)": 5.91, "r²SCAN-D4": 5.92, "B2GP-PLYP-D3(BJ)": 5.88, "CCSD(T)": 5.93}, "agreement": "They agree on its sign, and span 0.05 eV (1% of ωB97M-V's).", "of_which_eV": {"zero-point": 0.01, "spin–orbit": -0.02}}, "the_ion's_relaxation_from_the_neutral's_structure_in_ωB97M-V_eV": 0.03, "the_orbital_that_is_emptied_in_ωB97M-V": {"percent_on": {"La 6s": 46, "La 5d": 45, "beyond the free atoms' filled and partly filled shells": 8}, "rms_radius_Å": 2.1, "without_that_electron_it_is_a": "singlet"}}, "attachment": {"vertical_electron_affinity": {"eV": {"ωB97M-V": 1.3, "PBE0-D3(BJ)": 1.25, "r²SCAN-D4": 1.22, "B2GP-PLYP-D3(BJ)": 1.26, "CCSD(T)": 1.39}, "agreement": "They agree on its sign, and span 0.17 eV (13% of ωB97M-V's).", "of_which_eV": {"spin–orbit": 0.02}}, "adiabatic_electron_affinity": {"eV": {"ωB97M-V": 1.61, "PBE0-D3(BJ)": 1.44, "r²SCAN-D4": 1.44, "B2GP-PLYP-D3(BJ)": 1.49, "CCSD(T)": 1.68}, "agreement": "They agree on its sign, and span 0.24 eV (15% of ωB97M-V's).", "of_which_eV": {"zero-point": 0.01, "spin–orbit": -0.01}}, "anion's_vertical_detachment_energy": {"eV": {"ωB97M-V": 1.65, "PBE0-D3(BJ)": 1.55, "r²SCAN-D4": 1.55, "B2GP-PLYP-D3(BJ)": 1.56, "CCSD(T)": 1.7}, "agreement": "They agree on its sign, and span 0.15 eV (9% of ωB97M-V's).", "of_which_eV": {"spin–orbit": 0.01}}, "the_ion's_relaxation_from_the_neutral's_structure_in_ωB97M-V_eV": -0.33, "the_extra_electron's_orbital_in_the_relaxed_anion_in_ωB97M-V": {"percent_on": {"La 6s": 64, "La 5d": 32}, "rms_radius_Å": 2.5, "without_that_electron_it_is_a": "doublet"}}, "breaking": {"a_threshold_is": "The least energy that an electron has to bring, for two parts at rest in their lowest forms. An ion can appear later than that, since no barrier or rate of breaking is calculated, and attachment happens only at the molecule's resonances, which aren't calculated either. A negative threshold means that the step gives out energy. To break a bond into neutrals or an ion pair, an electron usually has to excite the molecule first, which can take several eV more than the energy given. Only the breaks that are listed were calculated, and another, such as one within a ligand or the loss of H2 or HX, may need less.", "breaks": [{"parts": [{"species": "LaI", "name": "lanthanum monoiodide", "spins": {"LaI": "singlet"}, "notes": ["Its ions weren't calculated here."]}, {"species": "I", "name": "iodine atom", "spins": {"I": "doublet", "I⁺": "triplet", "I⁻": "singlet"}, "in_ωB97M-V_eV": {"adiabatic ionisation energy": 10.32, "adiabatic electron affinity": 2.92}}], "thresholds": [{"bond dissociation energy at 0 K": "LaI2 → LaI + I", "eV": {"ωB97M-V": 3.67, "PBE0-D3(BJ)": 3.82, "r²SCAN-D4": 3.78, "B2GP-PLYP-D3(BJ)": 3.97, "CCSD(T)": 3.68}, "agreement": "They agree on its sign, and span 0.30 eV (8% of ωB97M-V's).", "of_which_eV": {"zero-point": -0.01, "spin–orbit": -0.32}}, {"dissociative ionisation": "e⁻ + LaI2 → LaI + I⁺ + 2 e⁻", "eV": {"ωB97M-V": 14.0, "PBE0-D3(BJ)": 14.18, "r²SCAN-D4": 14.17, "B2GP-PLYP-D3(BJ)": 14.24, "CCSD(T)": 13.94}, "agreement": "They agree on its sign, and span 0.30 eV (2% of ωB97M-V's).", "of_which_eV": {"zero-point": -0.01, "spin–orbit": -0.53}, "dissociation_energy_of_LaI2⁺_into_these_in_ωB97M-V_eV": 8.1}, {"dissociative attachment": "e⁻ + LaI2 → LaI + I⁻", "eV": {"ωB97M-V": 0.75, "PBE0-D3(BJ)": 0.85, "r²SCAN-D4": 0.78, "B2GP-PLYP-D3(BJ)": 1.06, "CCSD(T)": 0.74}, "agreement": "They agree on its sign, and span 0.32 eV (43% of ωB97M-V's).", "of_which_eV": {"zero-point": -0.01, "spin–orbit": -0.01}, "dissociation_energy_of_LaI2⁻_into_these_in_ωB97M-V_eV": 2.35}]}], "notes": ["Some or all of the channels that give an ion of LaI are missing here, and they may need much less than those given."]}, "structures": [{"species": "LaI2", "spin": "doublet", "⟨S²⟩_in_ωB97M-V": 0.75, "in_ωB97X-D3(BJ)": {"parts": [{"part": "La", "count": 1, "Hirshfeld_charge_e": 0.51, "Hirshfeld_spin": 0.95}, {"part": "I", "count": 2, "distances_Å": {"La–I": 2.862}, "Hirshfeld_charge_e": -0.26, "Hirshfeld_spin": 0.03}], "angles_degrees": {"I–La–I": [117]}, "zero_point_energy_eV": 0.028, "harmonic_wavenumbers_cm⁻¹": "31 193 224", "atoms_Å": "La 0.000 0.000 0.000; I 2.401 -1.463 0.536; I -2.148 -1.423 -1.245"}}, {"species": "LaI2⁺", "spin": "singlet", "starts_relaxed": {"by the learned potential": 22, "by DFT": 7}, "in_ωB97X-D3(BJ)": {"parts": [{"part": "La", "count": 1, "Hirshfeld_charge_e": 1.14}, {"part": "I", "count": 2, "distances_Å": {"La–I": 2.784}, "Hirshfeld_charge_e": -0.07}], "angles_degrees": {"I–La–I": [106]}, "zero_point_energy_eV": 0.033, "harmonic_wavenumbers_cm⁻¹": "46 236 254", "atoms_Å": "La 0.000 0.000 0.000; I 1.230 1.882 1.641; I -0.668 -2.151 1.636"}}, {"species": "LaI2⁻", "spin": "singlet", "spins_relaxed": ["singlet", "triplet"], "electronic_energies_of_other_low_spins_over_this_one_eV": {"triplet": {"ωB97M-V": 0.36, "PBE0-D3(BJ)": 0.1, "r²SCAN-D4": 0.06, "B2GP-PLYP-D3(BJ)": 0.26}}, "starts_relaxed": {"by the learned potential": 36, "by DFT": 14}, "in_ωB97X-D3(BJ)": {"parts": [{"part": "La", "count": 1, "Hirshfeld_charge_e": -0.16}, {"part": "I", "count": 2, "distances_Å": {"La–I": 2.946}, "Hirshfeld_charge_e": -0.42}], "angles_degrees": {"I–La–I": [157]}, "zero_point_energy_eV": 0.022, "harmonic_wavenumbers_cm⁻¹": "16 136 200", "atoms_Å": "La 0.000 0.000 0.000; I 2.708 -0.725 0.908; I -2.657 -0.406 -1.205"}}], "notes_on_the_results": {"doubts": ["The spin–orbit shift, which is only rough for a transition metal's ions, is 0.53 eV for e⁻ + LaI2 → LaI + I⁺ + 2 e⁻ (and over 0.3 eV for 1 more threshold).", "The methods disagree on the spin of LaI: the triplet is lower in PBE0-D3(BJ) and r²SCAN-D4, by up to 0.05 eV. The relaxed LaI is taken as the singlet in every method.", "In ωB97M-V, LaI is a mixture of spins (⟨S²⟩ is 0.37, against 0.00 for a pure singlet), and no energy is corrected for that.", "In the reference determinant of CCSD(T), LaI2⁻ at the neutral's structure is a mixture of spins (⟨S²⟩ is 0.56, against 0.00 for a pure singlet), which makes CCSD(T) less sure."]}, "run_times": ["ωB97X-D3(BJ) relaxations of a neutral species, with its vibrations, and its single points in four functionals and with spin–orbit coupling, and its ions at that structure, its Hartree–Fock orbitals and its dipole in small fields, in PySCF (3 atoms): 440 s on 8 vCPUs (AMD EPYC).", "CCSD(T) in a quadruple-zeta basis, in PySCF, 3 runs (3 atoms): 107 to 707 s each on 8 vCPUs (AMD EPYC, Intel Xeon).", "search over the ions' shapes, conformers and spins, with the learned potential OrbMol-v2 (3 atoms): 19 s on 4 vCPUs (AMD EPYC).", "ωB97X-D3(BJ) relaxations of a cation, with its vibrations, and its single points in four functionals and with spin–orbit coupling, in PySCF (3 atoms): 340 s on 8 vCPUs (AMD EPYC).", "ωB97X-D3(BJ) relaxations of an anion, with its vibrations, and its single points in four functionals and with spin–orbit coupling, in PySCF (3 atoms): 700 s on 8 vCPUs (AMD EPYC).", "ωB97X-D3(BJ) relaxations of a neutral species, with its vibrations, and its single points in four functionals and with spin–orbit coupling, in PySCF (2 atoms): 371 s on 4 vCPUs (AMD EPYC).", "CCSD(T) in a quadruple-zeta basis, in PySCF, 4 runs (1 to 2 atoms): 11 to 107 s each on 4 vCPUs (AMD EPYC).", "ωB97X-D3(BJ) relaxations of a neutral species, with its vibrations, and its single points in four functionals and with spin–orbit coupling, and its ions at that structure, its Hartree–Fock orbitals and its dipole in small fields, in PySCF (1 atoms): 43 s on 4 vCPUs (AMD EPYC).", "ωB97X-D3(BJ) relaxations of a cation, with its vibrations, and its single points in four functionals and with spin–orbit coupling, in PySCF (1 atoms): 61 s on 4 vCPUs (AMD EPYC).", "ωB97X-D3(BJ) relaxations of an anion, with its vibrations, and its single points in four functionals and with spin–orbit coupling, in PySCF (1 atoms): 39 s on 4 vCPUs (AMD EPYC)."]}